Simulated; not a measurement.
{"formula": "Fe2MnSi", "space_group": "Fm-3m", "property": "vacancy", "of": {"defect": "Si vacancy", "ends_as": "Fe on Si's site beside a vacancy of Fe", "charge": 0}, "method": {"name": "r²SCAN supercell, relaxed in a fixed cell", "program": "dft", "known_error": "In 25 pure metals the vacancy's energy was 0.3 eV from the measured one on average and up to 1.1 eV off; no alloy or metallic compound was checked, and of magnetic compounds only two oxides, whose O vacancies were 0.3 and 0.9 eV too high."}, "notes": ["Those differ slightly, which adds to the error of any difference between the runs, and can by itself fail a check.", "It is in an antiferromagnetic supercell of 88 atoms that repeats every 10.4 Å.", "In the compound the chemical potential of Si is at most its element's, and wherever it is lower, the vacancy costs less by as much.", "The remaining notes are on the crystal's structure and ground state.", "A real form can lie above another if it is made at high pressure or temperature. DFT can also misrank two forms, as r²SCAN puts rutile above anatase, and hcp Co above bcc.", "r²SCAN puts the magnetic metals Cr, Fe and Co too low in energy beside many of their compounds, so one that has been made can seem unstable, most of all where that element is among its competing phases.", "r²SCAN can give a metal moments that are too large, or that the real one lacks, and can choose the wrong order."], "caution": "The crystal's structure or ground state is in some doubt; see the notes after the results.", "structure": {"cell": {"a": 5.57}, "sites": [["Fe", "8c", 0.25, 0.25, 0.25], ["Mn", "4a", 0, 0, 0], ["Si", "4b", 0.5, 0.5, 0.5]], "relaxed_in": "r²SCAN", "starting_structure": "a calculated one from the Materials Project"}, "values": {"formation_energy_with_its_atom_put_in_its_element_eV": 3.16, "the_same_with_no_atom_moved_eV": 4.87, "element_as": "Si (space group Fd-3m)", "change_of_net_moment_muB": 3.8}, "ground_state": {"method": "r²SCAN", "program": "dft", "energy_above_hull_meV_per_atom": 85, "magnetic_order": "antiferromagnetic"}, "notes_on_the_results": {"notes": ["Relaxing moves the nearest atoms: 8 Fe by between 2.37 Å inwards and 0.05 Å outwards; 6 Mn by 0.04 Å inwards on average. One Fe atom moves into the empty site and leaves its own, so the defect is an antisite beside a vacancy of Fe. The distances that shorten by 0.4 Å or more, to under 3.6 Å, are 3 Fe–Fe from 3.94 to 2.44 Å, 1 Fe–Fe from 4.80 to 2.46 Å and 3 Fe–Mn from 4.61 to 2.80 Å.", "A learned potential (PET-OMat) gave DFT its first guess. It also pushed the atoms around this vacancy to look for other minima, and the lowest that it reached in that way led DFT to the form that counts. Such a search can miss a still lower one. Also relaxed: the same site from the undistorted crystal, 1.37 eV higher (its largest move is Fe's 0.09 Å). That comparison is only on the relaxation's coarser k-points. The calculation didn't finish for a second starting structure for Si, which might be lower.", "The remaining notes are on the crystal's structure and ground state.", "Another structure of this formula, one built by analogy with a form of Fe₂CoSi, in space group F-43m, lies 6 meV per atom below the crystal.", "In its magnetic order, a distortion strains the crystal by up to 0.4% and shifts atoms by up to 0.03 Å, which is averaged out in the structure that is given."]}, "run_times": {"this_property": ["The learned potential PET-OMat, relaxations of a supercell with a vacancy (87 atoms, 1 defect position): 37 s on 16 vCPUs (AMD EPYC).", "r²SCAN relaxation in a fixed cell, 2 runs (3×3×3 k-mesh, spin-polarised, 5 steps): 6.1 min (88 atoms) and 7.4 min (87 atoms) on 16 vCPUs (AMD EPYC).", "r²SCAN relaxation in a fixed cell, with its SCF unconverged, 3 runs (87 atoms, 3×3×3 k-mesh, spin-polarised): 1.8 to 4.6 h each on 16 vCPUs (AMD EPYC), summing to 8.2 h.", "r²SCAN relaxation in a fixed cell, out of memory (87 atoms, 3×3×3 k-mesh, spin-polarised): 8 s on 32 vCPUs (AMD EPYC).", "r²SCAN single point, 2 runs (8 atoms, spin-polarised): 43 s (297 k-points) and 4.9 min (1,980 k-points) on 16 vCPUs (AMD EPYC).", "r²SCAN single point (87 atoms, 3×3×3 k-mesh, spin-polarised): 8.8 min on 16 vCPUs (AMD EPYC).", "r²SCAN single point (87 atoms, 180 k-points, spin-polarised): 19 min on 32 vCPUs (Intel Xeon).", "r²SCAN relaxation in a fixed cell (87 atoms, 3×3×3 k-mesh, spin-polarised, 4 steps): 4.2 h on 32 vCPUs (Intel Xeon).", "Together these used 285 vCPU-hours.", "Its runs, timed or not, include those on the perfect crystal, but not any shared ones behind its element's energy."]}}